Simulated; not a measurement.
{"material": "amorphous Be₀.₆La₀.₄O₁.₂ on 4H-SiC", "family": "amorphous insulators on GaN and silicon carbide", "design": {"channel": "4H-SiC", "host": "Be", "guest": "La", "share": 0.4, "nitrogen": 0}, "what": "one cell of amorphous Be₀.₆La₀.₄O₁.₂", "formula": "Be33La22O66", "method": "Quenched from the melt with the learned potential PET-MAD, which also gave the vibrations, and relaxed with its cell in r²SCAN (our DFT code). The gap with vibrations is from one snapshot, so its difference from the gap at rest is noisy. A gap is at Γ. It passes over one filled level for every 20 anions, and up to as many empty ones that are spread over fewer than ten atoms. The optical permittivity is from r²SCAN in VASP.", "check_against_measurements": {"summary": "Barriers for holes were compared with 18 photoemission values from three groups, mostly of simple oxides on GaN. A change of insulator within one group's values was 0.63 eV off, against 1.03 eV for predicting no change, but among the metal oxides alone it was hardly better than predicting no change. Barriers for electrons failed the same check (1.6 eV off, no better than no change), and oxynitrides, the interface's own dipole and the other properties are unchecked.", "properties": {"barrier for holes": {"bar": "missed, with an error in a change of 0.63 eV, where 0.5 was allowed and predicting no change gives 1.03", "least_change_taken_as_resolved": "0.65 eV"}}, "failed": {"barrier for electrons": "an error in a change of 1.63 eV, against a bar of 0.50 and 1.60 for predicting no change"}}, "known_limit": "Against 12 measured cases on GaN and SiC, ten of this method's conduction edges were within about 0.8 eV, as often high as low. MgO's was about 3 eV too low, and that of an oxide of Al and Ti 1.5 eV too high. So a change in the barrier for electrons between insulators was no better than predicting none.", "caveats": ["By our own rule, a cell is partly crystallised if its cations' strongest Bragg peak is over half a perfect crystal's. Glassy ones have 0.15 to 0.4 of it, and some lie between.", "The hybrid's gaps of these glasses can miss those of real films by about 2 eV either way. Silica's is 9.9 eV against a measured 8.9 (Afanas'ev and Stesmans, 2000), and MgO's barriers on GaN are 2.3 eV for holes and 0.1 for electrons, against a measured 1.2 and 2.8 (Supardan and colleagues, 2019)."], "quench_ps": 14.4, "partly_crystallised": false, "density_g_cm3": 4.936, "optical_permittivity_zz": 3.639, "gap_ev": {"r2scan": 4.39, "hse06": 5.511, "dielectric_dependent_pbe0": 6.484, "dielectric_dependent_pbe0_with_vibrations": 6.156}, "cations": {"Be": {"anions_around": 3.636, "median_bond_angstrom": 1.621}, "La": {"anions_around": 7.455, "median_bond_angstrom": 2.524}}, "largest_force_left_ev_angstrom": 0.031, "structure_from_learned_potential": {"lattice_angstrom": [[11.394, 0.0, 0.0], [0.0, 11.394, 0.0], [0.0, 0.0, 11.394]], "sites_fractional": [["Be", 0.4441, 0.7253, 0.1759], ["Be", 0.0095, 0.6815, 0.047], ["O", 0.7581, 0.8493, 0.1893], ["Be", 0.8099, 0.3385, 0.7116], ["O", 0.1726, 0.9571, 0.9474], ["O", 0.8415, 0.8042, 0.4418], ["O", 0.3044, 0.1762, 0.5827], ["La", 0.0381, 0.5175, 0.5358], ["La", 0.9968, 0.4351, 0.2119], ["O", 0.7841, 0.0394, 0.3908], ["Be", 0.0183, 0.6703, 0.7972], ["O", 0.9008, 0.6203, 0.1276], ["Be", 0.5415, 0.5365, 0.1925], ["O", 0.8234, 0.999, 0.7998], ["O", 0.9493, 0.9812, 0.5506], ["O", 0.9286, 0.6138, 0.6952], ["Be", 0.6672, 0.4545, 0.8704], ["La", 0.9615, 0.7405, 0.2824], ["O", 0.106, 0.3906, 0.6871], ["La", 0.3603, 0.3684, 0.5691], ["O", 0.0722, 0.1539, 0.3877], ["O", 0.4494, 0.078, 0.0928], ["O", 0.9252, 0.2638, 0.764], ["O", 0.5899, 0.1204, 0.9079], ["La", 0.8557, 0.812, 0.6491], ["La", 0.6248, 0.9446, 0.7947], ["O", 0.9524, 0.679, 0.9198], ["O", 0.8854, 0.2992, 0.3204], ["Be", 0.2052, 0.609, 0.1908], ["O", 0.4433, 0.0236, 0.7134], ["O", 0.1, 0.2534, 0.1518], ["Be", 0.5864, 0.2424, 0.8145], ["Be", 0.5059, 0.8439, 0.0158], ["La", 0.3894, 0.873, 0.6013], ["O", 0.9808, 0.9404, 0.3168], ["Be", 0.2413, 0.509, 0.3507], ["O", 0.6919, 0.6086, 0.6576], ["O", 0.291, 0.7389, 0.7264], ["Be", 0.3995, 0.6759, 0.7806], ["Be", 0.8132, 0.5303, 0.6815], ["O", 0.7817, 0.4527, 0.7981], ["O", 0.6964, 0.0907, 0.1261], ["O", 0.6226, 0.9194, 0.0181], ["Be", 0.4977, 0.6008, 0.9829], ["O", 0.6176, 0.5763, 0.9006], ["Be", 0.704, 0.9535, 0.1256], ["O", 0.3846, 0.6203, 0.9022], ["Be", 0.5802, 0.0585, 0.0367], ["O", 0.133, 0.5753, 0.8234], ["O", 0.9083, 0.332, 0.0465], ["O", 0.6452, 0.4557, 0.2126], ["O", 0.9136, 0.5457, 0.3746], ["La", 0.0316, 0.0005, 0.8086], ["Be", 0.4566, 0.6229, 0.4009], ["O", 0.5082, 0.644, 0.2762], ["Be", 0.1864, 0.4676, 0.7617], ["O", 0.4682, 0.5004, 0.0807], ["O", 0.1173, 0.5906, 0.0745], ["O", 0.2457, 0.4677, 0.216], ["Be", 0.6026, 0.7209, 0.6155], ["Be", 0.0758, 0.2791, 0.7753], ["Be", 0.8811, 0.9448, 0.4241], ["Be", 0.2312, 0.6967, 0.4211], ["O", 0.1051, 0.3212, 0.917], ["La", 0.7514, 0.7158, 0.0202], ["Be", 0.6249, 0.2785, 0.5848], ["O", 0.6532, 0.8437, 0.5956], ["O", 0.4368, 0.8687, 0.2137], ["La", 0.6531, 0.8132, 0.3725], ["O", 0.1957, 0.4037, 0.4308], ["O", 0.2062, 0.9722, 0.6358], ["O", 0.7074, 0.2554, 0.4713], ["O", 0.5698, 0.4187, 0.5631], ["O", 0.8453, 0.4185, 0.5941], ["O", 0.4146, 0.8815, 0.9262], ["O", 0.0661, 0.793, 0.751], ["O", 0.3331, 0.5859, 0.4305], ["O", 0.3514, 0.0509, 0.316], ["O", 0.9793, 0.1158, 0.0011], ["La", 0.5699, 0.128, 0.3753], ["Be", 0.1671, 0.755, 0.6662], ["O", 0.1468, 0.159, 0.7557], ["La", 0.1387, 0.9743, 0.4373], ["La", 0.3471, 0.0757, 0.9075], ["La", 0.9593, 0.4648, 0.9006], ["O", 0.5177, 0.1942, 0.5538], ["O", 0.6923, 0.2515, 0.7106], ["La", 0.9293, 0.1223, 0.2204], ["La", 0.8043, 0.1818, 0.9183], ["O", 0.2347, 0.9417, 0.1631], ["O", 0.1474, 0.6302, 0.3219], ["O", 0.0532, 0.8117, 0.0898], ["O", 0.7236, 0.7657, 0.826], ["O", 0.5004, 0.9285, 0.4334], ["La", 0.2693, 0.4597, 0.0049], ["O", 0.5171, 0.7159, 0.7274], ["La", 0.5368, 0.3036, 0.1008], ["La", 0.2308, 0.757, 0.9372], ["Be", 0.3814, 0.3251, 0.8328], ["Be", 0.5967, 0.5436, 0.5817], ["O", 0.6237, 0.3381, 0.9131], ["O", 0.4548, 0.2445, 0.7583], ["La", 0.2483, 0.2435, 0.2946], ["O", 0.5287, 0.7172, 0.0613], ["Be", 0.2177, 0.1074, 0.655], ["O", 0.3696, 0.2887, 0.9637], ["Be", 0.6384, 0.6628, 0.7912], ["Be", 0.1331, 0.9217, 0.0769], ["Be", 0.29, 0.8265, 0.2223], ["Be", 0.4339, 0.1492, 0.6503], ["O", 0.151, 0.72, 0.5365], ["O", 0.2879, 0.8237, 0.3726], ["O", 0.5498, 0.6486, 0.5011], ["O", 0.4556, 0.2771, 0.289], ["O", 0.3022, 0.705, 0.1552], ["Be", 0.0413, 0.2458, 0.0221], ["La", 0.7397, 0.4349, 0.3902], ["O", 0.3152, 0.4259, 0.7731], ["Be", 0.3687, 0.0022, 0.1812], ["Be", 0.398, 0.9201, 0.3439], ["La", 0.8902, 0.1845, 0.5157]]}, "structure_after_r2scan": {"lattice_angstrom": [[11.3, -0.061, 0.006], [-0.061, 11.484, 0.183], [0.006, 0.183, 11.433]], "sites_fractional": [["Be", 0.4476, 0.7227, 0.1786], ["Be", 0.0095, 0.6789, 0.0478], ["O", 0.7631, 0.8454, 0.1872], ["Be", 0.8097, 0.3395, 0.7094], ["O", 0.1718, 0.9552, 0.9407], ["O", 0.8398, 0.8014, 0.4426], ["O", 0.3013, 0.181, 0.5782], ["La", 0.0374, 0.5192, 0.5369], ["La", 0.9982, 0.4379, 0.2141], ["O", 0.7724, 0.0301, 0.3895], ["Be", 0.0182, 0.6695, 0.7971], ["O", 0.9013, 0.6201, 0.129], ["Be", 0.5414, 0.5315, 0.1942], ["O", 0.8236, 0.0042, 0.8031], ["O", 0.9436, 0.9806, 0.55], ["O", 0.9282, 0.6123, 0.6976], ["Be", 0.6645, 0.4543, 0.8685], ["La", 0.9592, 0.7432, 0.2803], ["O", 0.1176, 0.3923, 0.6839], ["La", 0.3537, 0.3739, 0.5775], ["O", 0.0708, 0.1538, 0.3918], ["O", 0.4569, 0.0756, 0.0925], ["O", 0.9273, 0.2657, 0.7582], ["O", 0.5914, 0.1193, 0.9043], ["La", 0.8531, 0.8059, 0.6483], ["La", 0.6259, 0.9475, 0.793], ["O", 0.953, 0.6765, 0.9201], ["O", 0.8844, 0.2975, 0.3199], ["Be", 0.207, 0.6094, 0.1911], ["O", 0.4407, 0.0281, 0.7134], ["O", 0.1083, 0.2604, 0.1494], ["Be", 0.5848, 0.2423, 0.8132], ["Be", 0.5094, 0.8416, 0.012], ["La", 0.3907, 0.8747, 0.6092], ["O", 0.9781, 0.9434, 0.3176], ["Be", 0.2402, 0.5115, 0.3539], ["O", 0.6922, 0.6103, 0.6589], ["O", 0.2886, 0.7338, 0.7254], ["Be", 0.3959, 0.6688, 0.7814], ["Be", 0.8121, 0.5307, 0.6821], ["O", 0.7806, 0.4493, 0.7974], ["O", 0.7065, 0.0867, 0.1176], ["O", 0.6259, 0.9184, 0.0162], ["Be", 0.4973, 0.5994, 0.9854], ["O", 0.618, 0.5746, 0.9024], ["Be", 0.7111, 0.9496, 0.1201], ["O", 0.3827, 0.6196, 0.9071], ["Be", 0.5851, 0.0562, 0.0334], ["O", 0.1317, 0.5745, 0.8221], ["O", 0.9115, 0.3315, 0.0489], ["O", 0.6483, 0.4534, 0.2112], ["O", 0.9135, 0.5452, 0.3731], ["La", 0.0327, 0.9988, 0.802], ["Be", 0.4584, 0.6218, 0.402], ["O", 0.5102, 0.6369, 0.2764], ["Be", 0.1895, 0.4689, 0.7658], ["O", 0.4689, 0.4972, 0.0832], ["O", 0.1197, 0.5906, 0.0743], ["O", 0.2467, 0.4712, 0.2209], ["Be", 0.5997, 0.7211, 0.6148], ["Be", 0.0782, 0.2809, 0.7731], ["Be", 0.8779, 0.9435, 0.4239], ["Be", 0.2293, 0.6975, 0.4209], ["O", 0.1051, 0.3236, 0.9127], ["La", 0.7516, 0.7137, 0.0199], ["Be", 0.6245, 0.2819, 0.5854], ["O", 0.648, 0.846, 0.597], ["O", 0.4414, 0.8662, 0.2206], ["La", 0.6508, 0.8253, 0.3729], ["O", 0.1925, 0.4052, 0.4336], ["O", 0.2026, 0.9763, 0.6353], ["O", 0.7088, 0.2538, 0.475], ["O", 0.5714, 0.4222, 0.5609], ["O", 0.8445, 0.4232, 0.5939], ["O", 0.4183, 0.8813, 0.9224], ["O", 0.064, 0.7923, 0.7478], ["O", 0.3324, 0.5874, 0.4342], ["O", 0.3453, 0.0482, 0.3121], ["O", 0.9812, 0.1191, 0.0066], ["La", 0.564, 0.1298, 0.3828], ["Be", 0.1645, 0.7504, 0.6654], ["O", 0.1474, 0.1605, 0.7542], ["La", 0.1385, 0.9734, 0.4379], ["La", 0.3492, 0.0776, 0.9094], ["La", 0.9578, 0.4661, 0.9006], ["O", 0.515, 0.2015, 0.5556], ["O", 0.6908, 0.2537, 0.7109], ["La", 0.926, 0.1248, 0.2181], ["La", 0.8074, 0.1807, 0.9157], ["O", 0.2418, 0.9374, 0.1519], ["O", 0.1469, 0.6297, 0.3219], ["O", 0.0545, 0.8092, 0.0873], ["O", 0.7214, 0.7662, 0.8247], ["O", 0.4927, 0.9317, 0.4377], ["La", 0.2695, 0.4531, 0.0111], ["O", 0.5141, 0.7092, 0.7264], ["La", 0.543, 0.3013, 0.1011], ["La", 0.2312, 0.755, 0.9384], ["Be", 0.3855, 0.328, 0.8378], ["Be", 0.599, 0.5459, 0.5805], ["O", 0.617, 0.3379, 0.9091], ["O", 0.4492, 0.2452, 0.7595], ["La", 0.2471, 0.2479, 0.3017], ["O", 0.5291, 0.7159, 0.0615], ["Be", 0.2159, 0.1099, 0.6527], ["O", 0.3714, 0.2866, 0.9678], ["Be", 0.6362, 0.6627, 0.7923], ["Be", 0.1351, 0.9196, 0.0711], ["Be", 0.2932, 0.8251, 0.2202], ["Be", 0.4298, 0.1535, 0.6502], ["O", 0.1477, 0.7196, 0.5359], ["O", 0.2823, 0.8234, 0.3697], ["O", 0.5525, 0.6519, 0.4997], ["O", 0.4555, 0.2751, 0.2858], ["O", 0.3049, 0.7058, 0.1563], ["Be", 0.042, 0.2504, 0.0234], ["La", 0.7383, 0.4347, 0.3905], ["O", 0.3206, 0.4316, 0.7799], ["Be", 0.3712, 0.0022, 0.1795], ["Be", 0.3933, 0.9191, 0.3454], ["La", 0.8919, 0.1824, 0.5159]]}, "run_times": ["r²SCAN and HSE06 on the channel's crystal in our DFT code (8 atoms): 8 s on 16 vCPUs (Intel Xeon).", "melt, quench and vibrations of the glass with PET-MAD, 6 runs (121 atoms): 1,888 to 3,531 s each on 4 vCPUs (AMD EPYC, Intel Xeon).", "r²SCAN relaxation of the glass in our DFT code, 6 runs (121 atoms): 125 to 384 s each on 16 vCPUs (AMD EPYC, Intel Xeon).", "levels of the glass in our DFT code, once with HSE06 and twice with dielectric-dependent PBE0, 6 runs (121 atoms): 211 to 753 s each on 16 vCPUs (AMD EPYC, Intel Xeon).", "melt and quench of the insulator on the channel with PET-MAD, 10 runs (290 atoms): 890 to 1,743 s each on 16 vCPUs (AMD EPYC, Intel Xeon).", "r²SCAN relaxation of the stack in our DFT code, 10 runs (386 atoms): 164 to 440 s each on 16 vCPUs (AMD EPYC, Intel Xeon)."]}